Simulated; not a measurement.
{"formula": "La4Ir7Ge6", "space_group": "Im-3m", "property": "Bader charges", "method": {"name": "r²SCAN, with Bader's analysis of the density", "program": "our DFT code", "known_error": "In our tests on over 100 crystals, our DFT code's and VASP's mean charges of an element differed by 0.01 e in the median, and by about 0.3 e at most, in perchlorates, where our DFT code's match a calculation with all the electrons."}, "notes": ["Sites are numbered by element in the order of the structure's list, and are given only where an element's atoms differ by 0.05 e or more.", "A Bader charge is not an oxidation state: in a salt it's usually smaller, and in an alloy it also counts how the atoms share the space.", "Our own script averages the atoms' charges, and gives any maximum of the density on a bond between two like atoms of a non-metal or metalloid to those atoms.", "Electrons between the atoms, as in an electride, count as an atom's unless the density has a maximum there.", "The values leave out spin–orbit coupling."], "structure": {"cell": {"a": 8.613}, "sites": [["La", "8c", 0.25, 0.25, 0.25], ["Ir", "2a", 0, 0, 0], ["Ir", "12d", 0.25, 0, 0.5], ["Ge", "12e", 0.3302, 0, 0]], "relaxed_in": "r²SCAN", "starting_structure": "a calculated one from the Alexandria database"}, "values": {"mean_charges_e": {"La": 1.58, "Ir": -0.89, "Ge": -0.02}, "charges_of_unlike_sites_e": {"Ir1": -0.8, "Ir2": -0.91}, "mean_basin_volumes_Å3": {"La": 18.6, "Ir": 20.8, "Ge": 16.5}}, "ground_state": {"method": "r²SCAN", "program": "our DFT code", "energy_above_hull_meV_per_atom": 77, "magnetic_order": "none"}, "run_times": {"this_property": ["Our DFT code, r²SCAN single point with Bader charges (17 atoms, 7×7×7 k-mesh): 31 s on 4 vCPUs (AMD EPYC)."]}}